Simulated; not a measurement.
{"formula": "ScZn2Si2", "space_group": "C2/m", "property": "orbital make-up of the electronic states", "method": {"name": "r²SCAN, with Löwdin's projections of the states", "program": "our DFT code", "known_error": "In our tests on 61 crystals, our DFT code and VASP agreed within 0.05 eV on a centre and 1 point on a share nine times in ten, but another choice of orbitals often changes a share by 10 to 60% of itself, and typically moves a centre by 0.1 eV, or by 0.3 for an early metal's d and 0.7 for a metal's p."}, "notes": ["Our DFT code projects the states on free atoms' orbitals, made orthogonal by Löwdin's method, and our own script averages over energy, so counts and shares are approximate.", "A shell's centre is the mean energy of the middle 80% of its filled states, over all its element's atoms, and its marks are the means around their 10% and 90% points. Its count includes its share of the bonds, so a formally empty shell has one too.", "In our tests against measurement (in arXiv:1505.05245 and arXiv:2007.11150), r²SCAN put the d states of Zn and Cd 1.6 to 3.2 eV too high.", "Energies are from the Fermi level, and states are counted down to −17 eV. A shell may have gaps between its marks, so its centre is a mean and needn't be a level. Weight in a distant band can pull a mark far out, and the centre too.", "Densities of states are of both spins, and are converged to about 5%, except beside narrow peaks and in dips. Those at the Fermi level are averaged over about 0.1 eV, so beside a steep edge they take in its tail.", "The rest of the states lies in shells that aren't named, such as most elements' outer s, or in no orbital, as between the atoms. Most metals' empty p shells aren't projected on, so their neighbours' counts and shares take in part of that weight.", "The d shell of Sc is wide enough to take in part of the neighbours' states, so its weight in the filled states and at the Fermi level can be too high."], "structure": {"cell": {"a": 6.158, "b": 5.162, "c": 5.574, "beta": 108.33}, "sites": [["Sc", "2a", 0, 0, 0], ["Zn", "4h", 0, 0.2439, 0.5], ["Si", "4i", 0.3601, 0, 0.7916]], "relaxed_in": "r²SCAN", "starting_structure": "a calculated one from the Alexandria database"}, "values": {"filled_shells": {"Sc 3d": {"electrons_per_atom": 2.0, "centre_eV": -2.32, "lower_mark_eV": -6.9, "upper_mark_eV": -0.5}, "Zn 3d": {"electrons_per_atom": 9.9, "centre_eV": -7.99, "lower_mark_eV": -8.6, "upper_mark_eV": -7.5}, "Si 3p": {"electrons_per_atom": 3.6, "centre_eV": -3.6, "lower_mark_eV": -7.7, "upper_mark_eV": -1.1}}, "states_at_the_fermi_level_per_eV_per_atom": 0.24, "mean_states_per_eV_per_atom_in_ranges_from_the_fermi_level": {"−1.5 to 0 eV": 0.32, "−0.3 to 0 eV": 0.22, "0 to 0.3 eV": 0.26, "0 to 1.5 eV": 0.41}, "shares_at_the_fermi_level_percent": {"Sc 3d": 41, "Si 3p": 34, "Zn 3d": 2, "the rest": 23}, "states_at_the_fermi_level_per_eV_per_atom_of_its_element": {"Sc 3d": 0.49, "Zn 3d": 0.009, "Si 3p": 0.2}}, "ground_state": {"method": "r²SCAN", "program": "our DFT code", "energy_above_hull_meV_per_atom": 102, "magnetic_order": "none"}, "notes_on_the_results": {"notes": ["Within 1.5 eV of the Fermi level the density of states, per eV and atom and averaged over about 0.1 eV, is highest (0.79) at the upper end of that range. Within 1.5 eV of the Fermi level it is lowest (0.22) at −0.15 eV."]}, "run_times": {"this_property": ["Our DFT code, r²SCAN single point with density of states (5 atoms, 567 k-points, 3,757-point k-mesh for the density of states): 16 s on 16 vCPUs (AMD EPYC)."]}}